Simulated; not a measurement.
{"step": "MoF* → Mo* + F*", "covered_by": "F*, 8 in the cell, or 5.9 a nm²", "face": "Mo₃Si(110)", "about": "Part of a network of reactions for the thermal atomic layer deposition of Mo3Si on itself. The slab was cut from the crystal at rev-vdW-DF2's lattice (a = 4.891 Å), and is 6.7 Å thick, with its lowest 44% of atoms held and Si outermost. In rev-vdW-DF2 it had the lowest surface energy of 15 endings of 5 low-index faces that aren't polar, each in its smallest cell, at chemical potentials midway between those of the film's equilibria with its two neighbouring solids. In rev-vdW-DF2's tests of this slab with Cl, CO and an adatom, a finer k-mesh than the energies' moved an energy of adsorption by up to 0.008 eV (0.5%), a wider cell (where the site was the same) by 0.005 eV (0.3%), and more held layers by 0.05 eV (3.1%), where the percentages are of those energies' mean size.", "method": "Plane-wave PAW DFT in our DFT code. rev-vdW-DF2 made the structures and vibrations, from starts that learned potentials proposed, and r²SCAN+rVV10, optB88-vdW and RPBE are single points on those structures. optB88-vdW is close kin to rev-vdW-DF2, so their agreement shows little. RPBE has no dispersion, so it binds large fragments too weakly, to the slab and to each other. A star marks what is adsorbed. Energies are electronic, with no zero-point energy unless they say so. PET-MAD ran with D3 dispersion. The slab is Mo48Si24, with its lowest 32 atoms held, in a cell of 1.35 nm² by 22.5 Å, with a dipole correction. Its k-mesh is 2×2 shifted for structures and 3×3 shifted for energies, which are extrapolated from a Gaussian smearing of 0.2 eV. Each energy had a search for lower electronic states. rev-vdW-DF2's also tested for a magnet, and the other methods have spin only where it found one. In a bond or a structure the slab's atoms are marked (s) and the layer's (l), and z is from the slab's highest atom under the layer alone. Atoms count as bonded within 1.22 times the sum of their covalent radii plus 0.1 Å, and hollows of different stacking aren't told apart. Wavenumbers are with the slab held still, so by the reduced mass the stretch of a bond to one of its atoms is too low, by up to about half where that atom is much the lighter. The layer is held still too, so the stretch of a heavy atom's bond to one of its light atoms can be several times too low. The layer's copies are spectators, and whatever the equation names is added to them. Every structure has that same count, which stay whole on the slab but are arranged anew, and its energy is taken against the layer alone, as its own search arranged it, which needn't be the lowest way. What is added can squeeze the spectators into the rest of a small cell, which can cost more than on a wide face at this coverage. Only a metal atom that is added, bare or in a complex, may bond to spectators, and not if one of its ligands is their like. Any other bond to one counts as another species, and so as another step. Whether such a layer would form, or last at a process's temperature, isn't tested here. Each reactant and product is at its lowest found, in a cell of its own with the whole layer.", "the_layer_alone_in_rev-vdW-DF2": {"copies_by_their_bonds": {"F to 1 Si": 8}}, "search": "The learned potential PET-MAD began 18 scans and 40 guesses with the bonds half made, tried tops in 64 further arrangements of the spectators, and refined the lowest. DFT tried 2 of its lowest paths, and a lower one may exist. Moves between sites, of the spectators too, are taken to be faster than the step.", "known_errors": ["Against 15 barriers of small molecules on Ru, Rh, Ir and NiAl, derived from measurements (three are those of functionals that match molecular beams, one of them RPBE), the mean absolute error was 0.41 eV (46% of the mean size) in rev-vdW-DF2, 0.50 (55%) in r²SCAN+rVV10, 0.35 (39%) in optB88-vdW and 0.16 (18%) in RPBE. On average rev-vdW-DF2 put the 7 from the gas 0.56 eV (77%) too low, the 5 splittings on the surface 0.29 eV (31%) too low and the 3 recombinations 0.28 eV (22%) too high. In rev-vdW-DF2, 29 differences between them of over 0.2 eV (0.87 on average) were 58% off, and 86% had the right sign. So rev-vdW-DF2 missed our pass mark (0.2 eV and 25%, with differences under 50% off and 85% right in sign). RPBE met it. Trends between faces are barely tested. No measured case had a halogen, a precursor or a large ligand, or was on Mo or a silicide.", "In all 26 whole reactions that were checked against tabulated enthalpies (of metal halides, carbonyls and RuO₄), all four methods put the way from the gaseous precursor to the film too far uphill, by a mean 1.6 to 1.9 eV a molecule (47% to 57% of the mean size). Their spread doesn't show this error, and how it's shared among the steps is unknown.", "That check is of clean faces. Among spectators only two values were checked, water's binding among O on Ru and CO's barrier to burning among O on Rh (with 0.44 of a layer, against the measured 0.5), and the mean absolute error was 0.18 eV (20% of the mean size) in rev-vdW-DF2, 0.33 (37%) in r²SCAN+rVV10, 0.18 (21%) in optB88-vdW and 0.27 (30%) in RPBE. These are too few for a pass.", "A lower arrangement may exist. A fragment that is no step's reactant has seldom had such a start.", "Of 161 random states and tops on covered faces, a search twice as long from another seed found one lower by over 0.1 eV for 29 (18%), by 1.12 eV at most, and only a higher one for 25. It found one for 1 of the 2 that had none.", "In 14 random cases with no spin in the narrower cells, VASP's r²SCAN+rVV10 gave the saddles' heights over their two ends within 0.008 eV of this program's on average (1.0% of their mean size), and 0.04 eV at worst."], "outcome": "The top is a saddle that was converged on DFT's forces, with a negative curvature along its mode. DFT relaxations from its two sides gave the structures before and after it. Those could stop at 0.05 eV/Å, so either may be a shelf and no true minimum.", "top_above_the_reactants_eV": {"covered": {"rev-vdW-DF2": 1.07, "r²SCAN+rVV10": 1.03, "optB88-vdW": 1.05, "RPBE": 1.31, "range": "0.28 eV, 25% of their mean size (0.04 eV without RPBE)"}, "clean": {"rev-vdW-DF2": 1.07, "r²SCAN+rVV10": 1.11, "optB88-vdW": 1.01, "RPBE": 1.1}}, "rise_of_the_top_from_the_clean_face_eV": {"rev-vdW-DF2": 0.78, "r²SCAN+rVV10": 0.56, "optB88-vdW": 0.78, "RPBE": 1.29, "range": "0.73 eV, 86% of their mean size (0.22 eV without RPBE)", "signs": "agree"}, "rates": {"about": "By transition-state theory, at kT/h over the highest in free energy of the top and the two sides, with no tunnelling, diffusion or count of equivalent paths. Where two fragments meet, a constant is per site, and is to be multiplied by both coverages. The adsorbate's atoms vibrate harmonically on a rigid slab, with imaginary modes and those under 50 cm⁻¹ raised to that, which understates the entropy of what is loosely bound. They leave out the layer's own vibrations and the entropy of its arrangements. The products apart have no energy here, so no rise to them is counted.", "°C": [200, 300, 400], "forward": {"rev-vdW-DF2_zero_point_change_to_the_top_eV": 0.0, "rev-vdW-DF2_prefactor_over_the_top_at_300_°C_per_s": "1.1e+12", "log10_rate_constant_per_s": {"rev-vdW-DF2": [0.6, 2.6, 4.0], "r²SCAN+rVV10": [1.1, 3.0, 4.4], "optB88-vdW": [0.9, 2.8, 4.2], "RPBE": [-1.9, 0.5, 2.3], "range": [3.0, 2.5, 2.1], "range_without_RPBE": [0.5, 0.4, 0.4]}}}, "in_rev-vdW-DF2": {"apart": {"MoF*": "Mo to 3 Mo and 3 Si", "F*": "F to 1 Mo and 1 Si"}, "along_the_path": {"before": {"eV_against_the_top_on_the_structures_mesh": -0.31, "parting_Mo1–F2_Å": 2.25, "bonded": "Mo to 3 Mo and 3 Si; F to 1 Si"}, "top": {"eV_against_the_top_on_the_structures_mesh": 0.0, "parting_Mo1–F2_Å": 3.52, "bonded": "Mo to 3 Mo and 3 Si; F to 1 Si"}, "after": {"eV_against_the_top_on_the_structures_mesh": -0.04, "parting_Mo1–F2_Å": 3.84, "bonded": "Mo to 3 Mo and 3 Si; F to 1 Mo and 1 Si"}}, "at_the_top": {"bonds_to_the_slab_Å": {"Mo1–Mo(s)": [2.39, 2.71, 2.73], "Mo1–Si(s)": [2.56, 2.63, 2.7], "F2–Si(s)": [1.64]}, "bader_charge_e": -0.66, "bader_charges_e": {"Mo1": 0.2, "F2": -0.86}, "work_function_eV": {"the_layer_alone": 6.62, "with_it": 5.98}, "wavenumbers_cm-1": "49i 128 158 210 216 586", "to_the_nearest_spectators_Å": ["F2–F(l) 2.42", "F2–F(l) 2.97", "Mo1–F(l) 3.73"], "structure_Å": "Mo1 0.00 0.00 0.64; F2 2.43 -2.48 1.27; Mo(s) -0.56 1.22 -1.71; Mo(s) 1.42 -0.25 -1.68; Mo(s) -1.08 -1.54 -0.83; Si(s) 1.47 1.97 -0.06; Si(s) -2.48 0.56 -0.04; Si(s) 1.19 -2.38 0.19; F(l) 0.32 -3.67 1.11; F(l) 5.06 -1.16 1.60; F(l) -3.57 0.94 1.17"}}, "notes": ["Mo* is bonded to a spectator, which the reactant and the top weren't allowed to be. So the two sides aren't alike, and no energy or rate is taken from the products."], "run_times": ["a search for a fragment's layers with the learned potential PET-MAD (104 atoms): 5,550 s on 16 vCPUs (AMD EPYC).", "anneals by molecular dynamics, and relaxations with a learned potential, and not DFT (80 atoms): 135 s on one shared H100.", "relaxations with a learned potential, and not DFT (80 atoms): 2 s on one shared H100.", "rev-vdW-DF2 relaxation of a slab in our DFT code, 5 runs (80 atoms): 57 to 117 s each on 16 vCPUs (AMD EPYC).", "rev-vdW-DF2 single point on a slab in our DFT code, with a search for lower electronic states, 3 runs (80 to 82 atoms): 29 to 406 s each on 16 vCPUs (AMD EPYC, Intel Xeon).", "a search for a fragment's poses with the learned potential PET-MAD (74 atoms): 195 s on 16 vCPUs (AMD EPYC).", "a search for a step's saddles with the learned potential PET-MAD, 2 runs (74 to 82 atoms): 428 to 1,532 s each on 16 vCPUs (AMD EPYC, Intel Xeon).", "a search for a fragment's poses among spectators with the learned potential PET-MAD (82 atoms): 514 s on 16 vCPUs (Intel Xeon).", "rev-vdW-DF2 search for a saddle and its ends in our DFT code, with the learned potential PET-MAD choosing the steps (82 atoms): 634 s on 16 vCPUs (Intel Xeon).", "r²SCAN+rVV10 single point on a slab in our DFT code, with a search for lower electronic states, 2 runs (80 to 82 atoms): 167 to 204 s each on 16 vCPUs (AMD EPYC).", "optB88-vdW single point on a slab in our DFT code, with a search for lower electronic states, 2 runs (80 to 82 atoms): 58 to 208 s each on 16 vCPUs (AMD EPYC, Intel Xeon).", "RPBE single point on a slab in our DFT code, with a search for lower electronic states, 2 runs (80 to 82 atoms): 31 to 60 s each on 16 vCPUs (AMD EPYC).", "rev-vdW-DF2 force constants of an adsorbate by finite differences in our DFT code (82 atoms): 557 s on 16 vCPUs (Intel Xeon)."]}